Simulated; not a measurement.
{"material": "amorphous Al₃₈Zr₃₅Si₂₇ oxide", "family": "optical oxide films and glasses", "design": {"base": "Al", "second": "Zr", "second_percent": 35, "third": "Si", "third_percent": 27, "fourth": null, "fourth_percent": 0}, "nominal_atomic_percent": {"Al": 13.52, "O": 64.41, "Si": 9.61, "Zr": 12.46}, "method": "One cell of this glass, which learned potentials quenched from the melt and DFT then relaxed. One cell's values scatter about the glass's. Springs kept the hot anions from pairing. So fast a quench leaves more disorder than a real glass has, and the composition may really crystallise or unmix. VASP then calculated the cells in r²SCAN+rVV10 at one k-point, without spin. A cell counts as relaxed if no force is over 0.15 eV/Å. A learned potential proposes how the ions follow a strain or a field, and directions in which it slides are pinned. That can leave one cell's modulus a fifth too high. The moduli are Voigt's averages, an upper bound. Neighbours are counted within 1.32 times the cation's usual distance to its three nearest anions, and their means are over the cations. The mean bond length averages each kind of bond's median. The formation energy is from the elements' crystals and molecules, whose runs had their own cutoff and k-meshes, with no correction. The electrons' responses are plain r²SCAN's. The spectrum is of independent electrons on a finer mesh, with the empty bands raised by HSE06's shift. Tauc's line is fitted where α is 30,000 to 200,000 per cm, and no gap is given where it ends well below the cells' lowest transitions. The index is at 633 nm, from ε∞ in a finite field, with that spectrum's dispersion.", "check_against_measurements": {"summary": "Against measurements on dense films and bulk glasses of oxides and oxynitrides, this method's mean error, and its root-mean-square error in a change, were: density 1% low and 5% (45 cases); Young's modulus 18% low and 21% (29 cases); index 1% high and 3% (34 cases); dielectric constant κ 3% low and 37% (76 cases); Tauc gap 13% low and 23% (31 cases, and 1 with no value). Over amorphous materials of all sorts, they were 1% high and 2% for 50 bond lengths, and 1% high and 13% for 53 coordination numbers. No formation energy or thermal conductivity was compared.", "properties": {"density": {"bar": "met", "least_change_taken_as_resolved": "12%"}, "Young's modulus": {"bar": "missed, with an error in a change of 21% (23% among films), against a bar of 11% and 64% for predicting no change", "least_change_taken_as_resolved": "26%"}, "refractive index": {"bar": "missed, with an error in a change of 4.1% among films, against a bar of 3.5% and 19% for predicting no change", "least_change_taken_as_resolved": "7%"}, "dielectric constant κ": {"bar": "missed, with an error in a change of 37% (45% among films), against a bar of 15% and 90% for predicting no change", "least_change_taken_as_resolved": "57%"}, "Tauc gap": {"bar": "missed, with an error in a change of 23%, against a bar of 9% and 39% for predicting no change", "least_change_taken_as_resolved": "26%"}, "mean bond length": {"bar": "missed, with an error in a change of 2.7% among films, against a bar of 2% and 22% for predicting no change", "least_change_taken_as_resolved": "4%"}, "mean coordination number": {"bar": "missed, with an error in a change of 13% (15% among films), against a bar of 10% and 69% for predicting no change", "least_change_taken_as_resolved": "17%"}}}, "known_limit": "In the comparison with measurements, five of nine films with much La or Zr had a calculated κ of 1.6 to 1.8 times the measured one, though two of LaLuO₃ had a third too little. So a rise in κ that comes from adding either may not be real.", "atoms_in_the_cell": {"Al": 14, "O": 65, "Si": 10, "Zr": 12}, "density_g_per_cm3": 3.757, "youngs_modulus_gpa": 107.068, "mean_coordination": 4.889, "mean_bond_length_angstrom": 1.9, "formation_energy_ev_per_atom": -3.263, "static_dielectric_constant": 10.861, "refractive_index": 1.807, "tauc_gap_ev": 5.731, "bulk_modulus_gpa": 60.428, "shear_modulus_gpa": 44.438, "electronic_dielectric_constant": 3.191, "hse06_gap_between_levels_at_gamma_ev": 5.536, "failures": [], "structure_from_the_learned_potential": {"cubic_cell_side_angstrom": 10.746, "positions_angstrom": {"Al": [[5.374, 3.911, 0.773], [2.46, 5.787, 5.194], [3.465, 5.732, 2.659], [10.64, 2.298, 10.557], [7.672, 4.402, 5.805], [9.401, 3.001, 7.643], [6.223, 2.016, 6.883], [0.243, 4.944, 1.979], [2.353, 4.064, 0.049], [1.566, 4.562, 7.505], [6.163, 9.945, 1.109], [1.466, 7.561, 2.358], [9.42, 5.851, 7.985], [6.834, 6.996, 6.585]], "O": [[4.932, 2.598, 3.38], [0.912, 7.889, 6.415], [0.004, 6.729, 1.716], [10.516, 1.544, 7.255], [8.6, 1.231, 2.466], [2.926, 5.676, 6.899], [4.227, 9.666, 3.933], [0.982, 4.892, 5.713], [1.231, 8.702, 3.955], [6.228, 4.725, 10.214], [6.417, 5.722, 5.326], [7.165, 7.386, 10.316], [0.538, 2.569, 4.561], [3.035, 0.887, 1.328], [7.588, 3.159, 7.256], [8.132, 5.477, 1.388], [4.751, 6.924, 3.592], [1.589, 2.57, 10.176], [3.315, 1.852, 4.921], [10.556, 4.494, 8.018], [4.425, 6.794, 10.214], [7.53, 8.486, 7.434], [9.997, 9.806, 2.914], [6.997, 1.396, 5.259], [5.289, 8.495, 1.417], [3.956, 3.309, 0.005], [2.18, 2.868, 7.167], [9.413, 10.233, 6.076], [0.333, 9.816, 8.199], [2.982, 0.606, 8.999], [7.407, 3.934, 3.981], [2.014, 4.717, 1.61], [6.82, 2.993, 1.233], [2.477, 4.72, 9.13], [9.389, 3.692, 5.829], [8.285, 5.404, 9.268], [2.028, 10.232, 6.03], [7.878, 9.593, 1.387], [1.627, 0.486, 3.572], [3.005, 7.194, 1.518], [10.241, 3.747, 0.849], [9.267, 2.689, 9.479], [5.005, 5.069, 2.013], [2.014, 6.349, 3.582], [1.415, 9.299, 1.627], [10.249, 4.736, 3.508], [5.974, 0.157, 7.086], [9.535, 8.535, 10.565], [5.721, 0.529, 2.173], [8.339, 5.925, 6.639], [5.19, 1.963, 8.45], [5.186, 3.239, 6.064], [7.568, 10.022, 3.895], [3.533, 4.576, 4.355], [4.327, 8.689, 7.856], [9.958, 7.443, 8.295], [6.284, 10.104, 10.059], [7.785, 7.356, 3.066], [5.937, 6.341, 8.063], [3.479, 9.265, 10.472], [1.817, 7.648, 8.842], [3.247, 7.822, 5.415], [8.658, 0.076, 8.493], [5.971, 8.318, 5.492], [0.093, 0.642, 0.28]], "Si": [[4.068, 7.973, 0.536], [0.83, 10.005, 2.979], [8.526, 10.385, 2.664], [10.631, 4.009, 4.849], [4.646, 8.232, 4.539], [9.921, 0.028, 7.508], [4.27, 3.189, 4.771], [0.581, 8.204, 7.999], [6.731, 6.069, 9.466], [1.882, 8.755, 5.473]], "Zr": [[1.516, 1.425, 5.754], [3.644, 6.928, 8.379], [8.759, 7.409, 1.291], [6.995, 2.053, 3.314], [7.376, 10.033, 5.86], [6.624, 5.824, 3.288], [3.392, 2.582, 8.82], [1.935, 0.006, 0.012], [8.229, 3.934, 0.11], [4.807, 10.382, 8.689], [3.86, 0.722, 3.092], [8.113, 9.078, 9.366]]}}, "structure_relaxed_by_dft": {"cubic_cell_side_angstrom": 10.728, "positions_angstrom": {"Al": [[5.359, 3.883, 0.777], [2.463, 5.789, 5.188], [3.459, 5.713, 2.656], [10.618, 2.283, 10.567], [7.661, 4.392, 5.8], [9.386, 3.0, 7.642], [6.216, 2.015, 6.904], [0.24, 4.939, 1.979], [2.34, 4.04, 0.05], [1.561, 4.559, 7.495], [6.153, 9.936, 1.105], [1.47, 7.547, 2.35], [9.402, 5.846, 7.977], [6.822, 6.983, 6.563]], "O": [[4.947, 2.59, 3.394], [0.9, 7.891, 6.406], [0.008, 6.718, 1.706], [10.502, 1.553, 7.243], [8.615, 1.25, 2.416], [2.925, 5.666, 6.892], [4.204, 9.644, 3.915], [0.977, 4.904, 5.71], [1.239, 8.687, 3.941], [6.209, 4.706, 10.206], [6.401, 5.703, 5.314], [7.156, 7.376, 10.297], [0.538, 2.586, 4.53], [3.034, 0.867, 1.31], [7.574, 3.165, 7.267], [8.119, 5.47, 1.386], [4.743, 6.902, 3.582], [1.578, 2.546, 10.157], [3.301, 1.848, 4.906], [10.54, 4.492, 8.017], [4.453, 6.772, 10.199], [7.519, 8.469, 7.416], [9.976, 9.762, 2.906], [7.006, 1.411, 5.292], [5.29, 8.484, 1.421], [3.943, 3.29, 0.004], [2.171, 2.869, 7.145], [9.423, 10.215, 6.042], [0.33, 9.815, 8.199], [2.971, 0.603, 8.971], [7.404, 3.916, 3.982], [2.01, 4.697, 1.614], [6.806, 2.98, 1.237], [2.472, 4.707, 9.118], [9.375, 3.685, 5.83], [8.261, 5.392, 9.253], [2.04, 10.225, 6.019], [7.864, 9.575, 1.382], [1.61, 0.494, 3.558], [3.006, 7.176, 1.51], [10.227, 3.747, 0.851], [9.258, 2.671, 9.473], [4.994, 5.046, 2.012], [2.011, 6.338, 3.576], [1.418, 9.276, 1.615], [10.218, 4.763, 3.508], [5.947, 0.148, 7.067], [9.521, 8.525, 10.546], [5.712, 0.539, 2.162], [8.328, 5.919, 6.628], [5.196, 1.941, 8.467], [5.156, 3.227, 6.092], [7.547, 10.089, 3.874], [3.526, 4.566, 4.352], [4.321, 8.667, 7.82], [9.937, 7.438, 8.29], [6.278, 10.084, 10.041], [7.764, 7.353, 3.074], [5.923, 6.324, 8.042], [3.487, 9.242, 10.44], [1.82, 7.645, 8.836], [3.24, 7.798, 5.405], [8.615, 0.085, 8.436], [5.966, 8.309, 5.473], [0.077, 0.625, 0.305]], "Si": [[4.074, 7.954, 0.534], [0.826, 9.987, 2.962], [8.526, 10.387, 2.637], [10.608, 4.022, 4.843], [4.638, 8.214, 4.525], [9.905, 0.036, 7.482], [4.264, 3.182, 4.779], [0.578, 8.198, 7.996], [6.701, 6.055, 9.455], [1.882, 8.746, 5.462]], "Zr": [[1.497, 1.43, 5.736], [3.647, 6.909, 8.364], [8.753, 7.407, 1.302], [7.005, 2.023, 3.329], [7.366, 10.027, 5.856], [6.618, 5.8, 3.273], [3.392, 2.583, 8.791], [1.92, 10.72, 10.723], [8.208, 3.916, 0.105], [4.788, 10.358, 8.675], [3.851, 0.725, 3.077], [8.089, 9.068, 9.348]]}}, "run_times": ["melt and quench on the learned potential PET-MAD-S 1.6 (with VASP's single points, to correct its pressure), 6 runs (101 to 104 atoms): 5,518 to 9,767 s each on 4 vCPUs (AMD EPYC).", "r²SCAN+rVV10 relaxation in VASP, 6 runs (101 to 104 atoms): 254 to 1,478 s each on 16 vCPUs (AMD EPYC).", "r²SCAN response to a field in VASP, 4 runs (101 to 104 atoms): 679 to 2,104 s each on 16 vCPUs (AMD EPYC, Intel Xeon).", "r²SCAN+rVV10 force constants in VASP, 4 runs (101 to 104 atoms): 412 to 909 s each on 16 vCPUs (AMD EPYC).", "r²SCAN+rVV10 elastic constants in VASP, 6 runs (101 to 104 atoms): 850 to 2,425 s each on 16 vCPUs (AMD EPYC, Intel Xeon).", "HSE06 levels in VASP, 4 runs (101 to 104 atoms): 140 to 198 s each on 16 vCPUs (AMD EPYC, Intel Xeon).", "r²SCAN optical spectrum in VASP, 4 runs (101 to 104 atoms): 480 to 804 s each on 16 vCPUs (AMD EPYC, Intel Xeon)."]}